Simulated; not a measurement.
{"material": "amorphous SiO₂/largely crystalline HfO₂ with an oxide layer of 75% Y and 25% Lu", "family": "dipole layers between amorphous silica and largely crystalline hafnia", "design": {"dopant": "Y", "codopant": "Lu", "share": 25}, "added_cations_1e14_per_cm2": {"Lu": 1.81, "Y": 5.44}, "method": "Learned potentials made this structure. NEP89 quenched the two films, and PET-MAD relaxed them, and then, with every mass set to 25 u, melted the middle of the stack at 5000 K, held it at 3200 K for 4.5 ps, cooled it to 1400 K in 9 ps and then to 100 K, and relaxed it. r²SCAN at 500 eV (PAW, Γ point, dipole correction) then relaxed it for up to 12 steps, towards 0.12 eV/Å. Atoms tagged 0 stayed where the potentials put them, and those tagged 2 moved as one body. The undoped stacks' and crystalline oxides' values were calculated beforehand in the DFT code, with the same PAW files. A threshold shift is the vacuum step of a blank, which is the same stack with a layer of HfO₂, less this stack's.", "check_against_measurements": "This method missed its check: for six elements, differences between mean shifts were 0.32 V off, where 0.25 was allowed and predicting no change gives 0.44. That supports a large change's direction, and not its size. The other quantities are unchecked. No measured shift was compared for Lu. Measured with Y alone, in other stacks: −0.14 V for 0.1 nm of its oxide, and −0.22 V for 0.7 nm (Zheng et al., IEEE Transactions on Electron Devices, 2022).", "limits": "There is no silicon channel, gate metal or fixed charge, and the layer was put at the interface by hand. The potentials have no explicit long-range electrostatics. PET-MAD's energies favour large dipoles more than r²SCAN's do, so it probably exaggerates differences between layers. The slab's free faces can set its gap. The melt's height is fixed by an assumed volume for each oxide, which the added thickness mostly repeats.", "note": "This is one small glass. Its step scatters from glass to glass by 0.6 to 1.2 V, depending on the layer, so only the mean of many is a prediction. A state's shares are as the DFT code divides it among the atoms, and another division would give other shares.", "zero_of_the_shifts": "The blank only adds HfO₂ to HfO₂, which should shift nothing, yet its vacuum step lies 0.26 ± 0.05 V from that of the stack with no layer, for an unknown cause. So the zero of these shifts is unsure by about that much, and those from the blank were mostly more negative than the measured ones.", "threshold_shift_of_all_cells_V": {"mean": -0.288, "standard_error": 0.077, "cells": 128, "mean_from_the_stack_with_no_layer": -0.024}, "r2SCAN": {"vacuum_step_hafnia_less_silica_eV": -0.846, "slab_gap_eV": 4.164, "highest_filled_state_shares": {"Si": 0.0, "O": 0.93, "Hf": 0.04, "Y": 0.02, "Lu": 0.0}, "lowest_empty_state_shares": {"Si": 0.05, "O": 0.52, "Hf": 0.33, "Y": 0.1, "Lu": 0.01}, "threshold_shift_V": -1.129, "largest_force_left_eV_per_angstrom": 0.067, "dopants": {"Lu": {"effective_coordination_number": 5.93, "oxygen_bond_angstrom": 2.262, "share_of_its_oxygens_on_Si": 0.57, "share_of_its_oxygens_on_Hf": 0.21}, "Y": {"effective_coordination_number": 4.99, "oxygen_bond_angstrom": 2.25, "share_of_its_oxygens_on_Si": 0.48, "share_of_its_oxygens_on_Hf": 0.39}}, "Si_O_Si_bridges": 43, "oxygens_on_one_Si": 10, "O_O_bonds": 0}, "structure_from_the_learned_potentials": {"cell_angstrom": [10.5, 10.5, 29.0], "elements": "Si Si O O O Si O Si Si O O Si O O Si O O O O O O Si O O Si Si Si Si O O O Si O O O O Si O Si O O O O O Si O O O Si O O Si O Si O O Si O O O Si O Si O O O O O Si O Si O O O O Hf O Hf O Hf O O Hf O Hf Hf O O Hf O O O Hf O Hf O Hf O O O Hf O Hf O Hf Hf O Hf O O O O O O O O O O O O Hf O O O O Hf Hf O O Hf O O O Hf Hf Hf O Hf O O Hf O O O Y O O Y O Lu O O Y O Y O O Lu O O Y O O Y", "tags": "01101100010001111011011010111101100111011111110010010011101000001100010021211111222212222112121221111122111221211121212122121212122221222111221111111111111111111111", "positions_angstrom": [[5.265, 9.789, 6.128], [7.398, 5.873, 9.125], [1.366, 5.522, 13.638], [4.364, 3.748, 6.532], [8.419, 5.329, 10.305], [1.543, 0.734, 14.018], [2.082, 4.79, 7.183], [4.171, 7.804, 8.141], [0.012, 1.104, 6.855], [1.504, 8.595, 11.082], [4.382, 6.175, 7.86], [0.307, 8.926, 5.863], [2.952, 1.602, 7.338], [7.826, 0.979, 12.144], [10.327, 8.384, 11.087], [8.094, 3.416, 12.883], [9.359, 6.049, 14.85], [5.263, 8.869, 7.505], [9.248, 2.804, 10.528], [9.556, 9.766, 11.491], [6.665, 4.502, 8.653], [2.936, 7.736, 10.96], [1.773, 2.932, 9.065], [0.81, 10.486, 5.966], [8.058, 9.873, 12.14], [8.231, 9.89, 6.1], [1.515, 5.177, 12.098], [6.076, 7.716, 11.231], [2.312, 3.812, 11.794], [1.692, 0.985, 12.405], [0.596, 0.721, 8.353], [4.368, 10.182, 13.837], [0.042, 4.869, 11.432], [3.448, 6.298, 5.492], [4.139, 8.991, 5.202], [4.46, 7.581, 11.739], [3.08, 0.876, 11.553], [6.686, 2.79, 10.698], [2.056, 1.378, 8.671], [2.347, 6.26, 11.197], [9.617, 8.031, 9.65], [3.681, 7.404, 18.234], [6.376, 6.994, 9.777], [4.565, 4.538, 12.97], [9.726, 4.314, 10.148], [4.112, 2.102, 11.809], [1.498, 8.148, 5.072], [10.365, 4.466, 8.659], [8.008, 2.477, 11.56], [6.758, 9.815, 5.441], [2.825, 8.132, 7.283], [5.785, 3.464, 9.557], [8.307, 6.558, 7.952], [2.994, 7.885, 5.675], [3.666, 8.18, 9.599], [2.766, 0.681, 9.955], [3.928, 3.721, 11.765], [8.932, 0.849, 6.492], [9.896, 7.356, 12.27], [9.318, 9.075, 5.174], [3.603, 5.219, 6.753], [0.397, 2.699, 6.744], [4.455, 2.186, 7.139], [5.073, 0.924, 6.302], [4.556, 4.196, 10.311], [6.829, 9.163, 11.277], [5.297, 2.321, 8.538], [10.45, 8.149, 7.281], [1.056, 3.74, 7.853], [6.733, 6.804, 12.373], [9.045, 8.014, 8.111], [8.076, 9.159, 7.533], [2.133, 5.712, 23.868], [5.757, 7.097, 19.701], [9.129, 5.712, 23.865], [9.159, 8.487, 18.412], [0.459, 7.453, 18.217], [3.889, 6.016, 19.809], [2.122, 7.2, 20.175], [7.343, 0.458, 19.838], [9.122, 2.902, 23.924], [2.128, 0.461, 23.874], [0.38, 1.753, 23.502], [0.384, 0.5, 21.919], [9.326, 3.466, 18.465], [9.135, 9.591, 22.405], [9.134, 0.463, 23.876], [0.379, 3.226, 22.116], [3.881, 7.002, 23.501], [6.049, 3.528, 16.461], [0.768, 1.969, 14.74], [5.63, 8.152, 23.928], [7.471, 5.927, 19.8], [5.626, 0.461, 23.861], [2.107, 8.587, 18.701], [7.388, 0.494, 21.918], [2.132, 4.339, 22.397], [9.186, 4.584, 20.277], [2.17, 4.649, 20.219], [2.072, 1.863, 19.92], [5.457, 3.457, 18.36], [5.978, 8.06, 16.511], [9.126, 4.337, 22.399], [7.367, 5.748, 21.918], [0.405, 6.067, 19.851], [3.883, 0.8, 19.707], [0.371, 2.102, 18.01], [5.624, 4.342, 22.401], [2.133, 2.904, 23.925], [9.159, 7.153, 20.092], [2.131, 8.154, 23.926], [0.399, 9.988, 18.14], [2.073, 9.883, 20.245], [5.6, 4.613, 20.25], [7.385, 8.472, 22.116], [9.174, 9.805, 20.191], [5.626, 5.71, 23.879], [7.936, 6.905, 17.989], [3.869, 0.492, 21.913], [7.428, 4.375, 18.435], [5.631, 9.583, 22.397], [5.623, 2.902, 23.925], [5.563, 9.846, 20.257], [3.882, 8.468, 22.108], [8.918, 1.778, 19.56], [3.876, 1.752, 23.494], [2.18, 3.442, 18.376], [3.878, 3.216, 22.1], [0.384, 4.719, 18.355], [7.38, 7.001, 23.502], [0.384, 8.472, 22.106], [0.385, 5.749, 21.913], [7.373, 3.222, 22.106], [0.363, 0.777, 19.719], [0.384, 7.006, 23.496], [2.132, 9.59, 22.399], [3.885, 5.745, 21.917], [5.425, 8.546, 18.309], [3.837, 2.189, 18.194], [3.902, 4.734, 18.291], [7.376, 1.755, 23.497], [9.136, 8.152, 23.928], [3.042, 0.352, 14.551], [7.309, 9.712, 18.251], [9.971, 8.13, 14.433], [6.8, 5.307, 14.446], [3.806, 9.904, 18.253], [5.099, 6.452, 13.841], [7.984, 1.07, 15.701], [8.402, 5.601, 12.947], [9.085, 8.986, 16.284], [8.104, 9.209, 13.629], [10.039, 0.691, 16.254], [4.828, 8.692, 14.215], [6.744, 2.544, 14.711], [0.596, 9.993, 14.508], [5.628, 0.626, 14.306], [6.985, 9.641, 15.457], [3.922, 10.146, 12.216], [9.118, 3.68, 16.431], [7.698, 5.423, 16.365], [5.878, 1.807, 19.541], [2.098, 3.872, 16.487], [0.533, 4.175, 15.258]]}, "structure_after_r2SCAN": {"cell_angstrom": [10.5, 10.5, 29.0], "elements": "Si Si O O O Si O Si Si O O Si O O Si O O O O O O Si O O Si Si Si Si O O O Si O O O O Si O Si O O O O O Si O O O Si O O Si O Si O O Si O O O Si O Si O O O O O Si O Si O O O O Hf O Hf O Hf O O Hf O Hf Hf O O Hf O O O Hf O Hf O Hf O O O Hf O Hf O Hf Hf O Hf O O O O O O O O O O O O Hf O O O O Hf Hf O O Hf O O O Hf Hf Hf O Hf O O Hf O O O Y O O Y O Lu O O Y O Y O O Lu O O Y O O Y", "tags": "01101100010001111011011010111101100111011111110010010011101000001100010021211111222212222112121221111122111221211121212122121212122221222111221111111111111111111111", "positions_angstrom": [[5.265, 9.789, 6.128], [7.406, 5.864, 9.13], [1.361, 5.661, 13.569], [4.364, 3.748, 6.532], [8.432, 5.292, 10.303], [1.731, 0.586, 13.882], [2.082, 4.79, 7.183], [4.171, 7.804, 8.141], [0.012, 1.104, 6.855], [1.576, 8.568, 11.071], [4.382, 6.175, 7.86], [0.307, 8.926, 5.863], [2.952, 1.602, 7.338], [7.917, 0.92, 12.06], [10.406, 8.365, 11.018], [8.3, 3.333, 12.748], [9.402, 5.898, 14.703], [5.263, 8.869, 7.505], [9.289, 2.74, 10.384], [9.651, 9.754, 11.389], [6.665, 4.502, 8.653], [2.993, 7.695, 10.944], [1.77, 2.93, 9.065], [0.81, 10.486, 5.966], [8.169, 9.815, 12.073], [8.231, 9.89, 6.1], [1.536, 5.208, 12.046], [6.099, 7.701, 11.271], [2.313, 3.816, 11.841], [1.845, 0.854, 12.282], [0.596, 0.721, 8.353], [4.611, 10.252, 13.736], [0.063, 4.815, 11.412], [3.448, 6.298, 5.492], [4.139, 8.991, 5.202], [4.475, 7.585, 11.762], [3.257, 0.882, 11.476], [6.73, 2.753, 10.664], [2.056, 1.378, 8.671], [2.363, 6.219, 11.067], [9.658, 7.995, 9.615], [3.862, 7.032, 17.854], [6.395, 6.963, 9.816], [4.481, 4.712, 12.952], [9.742, 4.278, 10.129], [4.174, 2.174, 11.806], [1.498, 8.148, 5.072], [10.365, 4.466, 8.659], [8.089, 2.399, 11.449], [6.758, 9.815, 5.441], [2.825, 8.132, 7.283], [5.797, 3.458, 9.563], [8.307, 6.558, 7.952], [2.994, 7.885, 5.675], [3.716, 8.189, 9.599], [2.886, 0.702, 9.89], [3.942, 3.787, 11.792], [8.932, 0.849, 6.492], [9.958, 7.298, 12.147], [9.318, 9.075, 5.174], [3.603, 5.219, 6.753], [0.397, 2.699, 6.744], [4.455, 2.186, 7.139], [5.073, 0.924, 6.302], [4.594, 4.218, 10.328], [6.905, 9.124, 11.252], [5.297, 2.321, 8.538], [10.45, 8.149, 7.281], [1.056, 3.74, 7.853], [6.773, 6.817, 12.417], [9.045, 8.014, 8.111], [8.076, 9.159, 7.533], [2.301, 5.376, 23.52], [5.858, 6.756, 19.452], [9.297, 5.376, 23.517], [9.373, 8.185, 18.127], [0.626, 7.136, 17.868], [4.031, 5.676, 19.477], [2.296, 6.866, 19.815], [7.472, 0.116, 19.458], [9.29, 2.566, 23.576], [2.296, 0.125, 23.526], [0.548, 1.417, 23.154], [0.552, 0.164, 21.571], [9.436, 3.164, 18.091], [9.303, 9.254, 22.057], [9.302, 0.127, 23.528], [0.547, 2.89, 21.768], [4.049, 6.665, 23.152], [6.201, 3.325, 16.242], [0.831, 1.754, 14.563], [5.798, 7.815, 23.58], [7.635, 5.636, 19.528], [5.794, 0.125, 23.513], [2.313, 8.257, 18.358], [7.556, 0.158, 21.57], [2.3, 4.003, 22.049], [9.378, 4.238, 19.926], [2.292, 4.304, 19.853], [2.253, 1.519, 19.576], [5.611, 3.143, 18.089], [6.145, 7.373, 16.069], [9.294, 4.001, 22.051], [7.535, 5.412, 21.57], [0.587, 5.703, 19.49], [4.071, 0.428, 19.352], [0.542, 1.822, 17.691], [5.792, 4.005, 22.053], [2.301, 2.567, 23.577], [9.378, 6.798, 19.766], [2.299, 7.818, 23.578], [0.634, 9.681, 17.853], [2.28, 9.546, 19.902], [5.755, 4.277, 19.927], [7.553, 8.136, 21.768], [9.292, 9.47, 19.811], [5.794, 5.373, 23.531], [7.888, 6.818, 17.833], [4.037, 0.156, 21.565], [7.592, 4.162, 18.143], [5.8, 9.247, 22.049], [5.791, 2.566, 23.577], [5.758, 9.478, 19.919], [4.05, 8.132, 21.76], [9.054, 1.434, 19.146], [4.044, 1.416, 23.146], [2.351, 3.105, 18.002], [4.046, 2.88, 21.752], [0.496, 4.424, 17.918], [7.548, 6.665, 23.154], [0.552, 8.136, 21.758], [0.553, 5.413, 21.565], [7.541, 2.886, 21.758], [0.551, 0.485, 19.399], [0.552, 6.669, 23.148], [2.3, 9.253, 22.051], [4.053, 5.409, 21.568], [5.669, 8.066, 17.937], [4.007, 1.851, 17.869], [4.056, 4.4, 17.968], [7.544, 1.419, 23.148], [9.304, 7.815, 23.58], [3.259, 0.383, 14.432], [7.316, 9.467, 17.769], [10.268, 7.847, 14.271], [6.889, 5.046, 14.252], [4.055, 9.509, 17.916], [5.242, 6.448, 14.01], [8.212, 0.799, 15.646], [8.423, 5.516, 12.806], [9.289, 8.696, 16.079], [8.306, 9.148, 13.543], [10.249, 0.375, 16.028], [5.058, 8.777, 14.2], [7.181, 2.413, 14.631], [0.917, 9.742, 14.359], [5.898, 0.633, 14.194], [7.134, 9.455, 15.324], [4.19, 10.206, 12.114], [9.148, 3.443, 16.073], [7.743, 5.346, 16.136], [6.029, 1.472, 19.239], [2.288, 3.59, 16.132], [0.626, 3.992, 15.061]]}, "run_times": ["melt and quench of 2 cells with the learned potential PET-MAD, 64 runs (164 atoms): 2,551 to 5,134 s each on 4 vCPUs (AMD EPYC, Intel Xeon).", "r²SCAN relaxation, 128 runs (164 atoms): 140 to 786 s each on 16 vCPUs (AMD EPYC, Intel Xeon).", "HSE06 single point, 4 runs (164 atoms): 558 to 772 s each on 16 vCPUs (AMD EPYC)."]}